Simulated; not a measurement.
{"formula": "YVMnSi2", "space_group": "I-4m2", "property": "magnetic moments under pressure", "method": {"name": "r²SCAN, from cells of slightly less and more volume with the shape and atoms relaxed, at 0 K", "program": "dft", "known_error": "In our tests of r²SCAN on three strongly magnetic metals, the net moment's fall with pressure was within 12% of the measured one in two of them, but three times too small in YFe₂, and in 29 crystals whose d ln m/d ln V was 1 or more, another meta-GGA found no magnetic order in half, and typically differed by a factor of two in the rest."}, "notes": ["r²SCAN can give V, Cr or Mn moments that are too large, or that the real metal lacks, and may then make it far too soft. In one test, on ten metals in which a third or more of the atoms were of those elements and had at least 1 μB, three bulk moduli were 24 to 43% below the measured ones, and the rest within 18%.", "The remaining notes are on the crystal's structure and ground state.", "r²SCAN can give a metal moments that are too large, or that the real one lacks, and can choose the wrong order."], "structure": {"cell": {"a": 3.959, "c": 10.742}, "sites": [["Y", "2a", 0, 0, 0], ["V", "2c", 0, 0.5, 0.25], ["Mn", "2d", 0, 0.5, 0.75], ["Si", "4e", 0, 0, 0.3886]], "relaxed_in": "r²SCAN", "starting_structure": "a calculated one from the Alexandria database"}, "values": {"log_moment_slope_with_log_volume": 1.65, "hydrostatic_bulk_modulus_GPa": 99.7}, "ground_state": {"method": "r²SCAN", "program": "dft", "energy_above_hull_meV_per_atom": 18, "magnetic_order": "ferrimagnetic"}, "notes_on_the_results": {"notes": ["With 2% less and more volume (steps of 0.02 in ln V), and the shape and atoms relaxed, in the same magnetic order, the pressure changes by +2.09 and −1.90 GPa, which is a bulk modulus of 99.7 GPa. Each 1% of volume changes a by 0.37% and c by 0.25%.", "The integral of the spin density's size, which is 1.21 μB per atom, changes by −3.28% when squeezed and by +3.30% when stretched, so d ln m/d ln V is 1.65. The net moment changes by +0.015 and −0.026 μB per formula unit."]}, "run_times": {"this_property": ["r²SCAN relaxation in a fixed cell, 5 runs (5 atoms, 972 k-points, spin-polarised): from 9 s (2 steps) to 24 s (3 steps) on 16 vCPUs, summing to 86 s."]}}